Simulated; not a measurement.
{"formula": "Ba2Ag3SnSb4", "space_group": "P-4m2", "property": "orbital make-up of the electronic states", "method": {"name": "r²SCAN+rVV10, with Löwdin's projections of the states", "program": "our DFT code", "known_error": "In our tests on 61 crystals, our DFT code and VASP agreed within 0.05 eV on a centre and 1 point on a share nine times in ten, but another choice of orbitals often changes a share by 10 to 60% of itself, and typically moves a centre by 0.1 eV, or by 0.3 for an early metal's d and 0.7 for a metal's p."}, "notes": ["Our DFT code projects the states on free atoms' orbitals, made orthogonal by Löwdin's method, and our own script averages over energy, so counts and shares are approximate.", "A shell's centre is the mean energy of the middle 80% of its filled states, over all its element's atoms, and its marks are the means around their 10% and 90% points. Its count includes its share of the bonds, so a formally empty shell has one too.", "Energies are from the Fermi level, and states are counted down to −12 eV, or −17 for Ba 5p, Sn 5s, Sn 5p, Sb 5s and Sb 5p. A shell may have gaps between its marks, so its centre is a mean and needn't be a level. Weight in a distant band can pull a mark far out, and the centre too.", "Densities of states are of both spins, and are converged to about 5%, except beside narrow peaks and in dips. Those at the Fermi level are averaged over about 0.1 eV, so beside a steep edge they take in its tail.", "The rest of the states lies in shells that aren't named, such as most elements' outer s, or in no orbital, as between the atoms. Most metals' empty p shells aren't projected on, so their neighbours' counts and shares take in part of that weight.", "The empty d shell of Ba is projected on for the shares, and not for the counts.", "The d shell of Ba is wide enough to take in part of the neighbours' states, so its weight at the Fermi level can be too high.", "These states are calculated without spin–orbit coupling, which would split Ba 5p, Sb 5p and Sn 5p."], "structure": {"cell": {"a": 5.101, "c": 10.922}, "sites": [["Ba", "2g", 0, 0.5, 0.2595], ["Ag", "1a", 0, 0, 0], ["Ag", "2g", 0, 0.5, 0.6177], ["Sn", "1b", 0.5, 0.5, 0], ["Sb", "1c", 0.5, 0.5, 0.5], ["Sb", "1d", 0, 0, 0.5], ["Sb", "2g", 0, 0.5, 0.8699]], "relaxed_in": "r²SCAN+rVV10", "starting_structure": "a calculated one from the Alexandria database"}, "values": {"filled_shells": {"Ba 5p": {"electrons_per_atom": 6.0, "centre_eV": -14.26, "lower_mark_eV": -14.3, "upper_mark_eV": -14.0}, "Ag 4d": {"electrons_per_atom": 9.8, "centre_eV": -5.09, "lower_mark_eV": -5.7, "upper_mark_eV": -3.9}, "Sn 5s": {"electrons_per_atom": 1.6, "centre_eV": -7.35, "lower_mark_eV": -11.0, "upper_mark_eV": -1.6}, "Sn 5p": {"electrons_per_atom": 2.6, "centre_eV": null, "lower_mark_eV": null, "upper_mark_eV": -0.9}, "Sb 5s": {"electrons_per_atom": 1.8, "centre_eV": -9.46, "lower_mark_eV": -10.9, "upper_mark_eV": -4.0}, "Sb 5p": {"electrons_per_atom": 4.0, "centre_eV": -2.89, "lower_mark_eV": -6.0, "upper_mark_eV": -0.8}}, "states_at_the_fermi_level_per_eV_per_atom": 0.2, "mean_states_per_eV_per_atom_in_ranges_from_the_fermi_level": {"−1.5 to 0 eV": 0.41, "−0.3 to 0 eV": 0.26, "0 to 0.3 eV": 0.21, "0 to 1.5 eV": 0.37}, "shares_at_the_fermi_level_percent": {"Sb 5p": 51, "Ba 5d": 12, "Sn 5p": 12, "Sb 5s": 7, "Ag 4d": 6, "Sn 5s": 5, "the rest": 8}, "states_at_the_fermi_level_per_eV_per_atom_of_its_element": {"Ba 5d": 0.12, "Ag 4d": 0.04, "Sn 5s": 0.095, "Sn 5p": 0.23, "Sb 5s": 0.033, "Sb 5p": 0.26}}, "ground_state": {"method": "r²SCAN+rVV10", "program": "our DFT code", "energy_above_hull_meV_per_atom": 56, "magnetic_order": "none"}, "notes_on_the_results": {"notes": ["Part of Sn 5p lies far down, among the s bands, which pull its lower mark down to −9.9 eV, and can pull its centre too, which comes out at −4.00 eV, so neither is given as a value.", "Within 1.5 eV of the Fermi level the density of states, per eV and atom and averaged over about 0.1 eV, is highest (0.90) at the upper end of that range. Within 1.5 eV of the Fermi level it is lowest (0.20) at the Fermi level."]}, "run_times": {"this_property": ["Our DFT code, r²SCAN+rVV10 single point with density of states, 2 runs (10 atoms, 196 k-points, 1,014-point k-mesh for the density of states): 43 to 46 s each on 16 vCPUs (AMD EPYC).", "Of these, the runs added for the analysis of the shells (methods run: r²SCAN+rVV10) used 12 vCPU-minutes.", "Of these, the runs added for the analysis of the Fermi level (methods run: r²SCAN+rVV10) used 11 vCPU-minutes.", "A calculation may also rest on runs that weren't added for it."]}}